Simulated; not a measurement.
{"formula": "C6H4Cl2N2NiO", "space_group": "P2/c", "property": "relaxed structure and formation energy", "method": {"name": "r²SCAN+rVV10", "program": "dft", "known_error": "On molecular and organic crystals with hydrogen in our tests, none with a Hubbard U, it put 14 formation energies 0.1 eV per atom below their measured enthalpies, and made volumes 5% too small, on average. Its competing phases and elements may have used any of our builds. Put on one zero, their energies agreed within 0.13 meV per atom in nine of ten, but about one magnetic run in fifty ended in another state."}, "notes": ["The hull is built from a list of measured and predicted phases of these elements, in the same method. Most of those were relaxed by a learned potential and then loosely by DFT, which in a few left the potential's cell as it was.", "In our tests the cohesive energies of 22 transition metals missed by 0.4 eV per atom on average, and a compound carries its elements' errors in proportion.", "The formation energy leaves out zero-point energy, which matters with so much hydrogen.", "An organic compound can lie far above the hull and still keep, since its bonds change only over high barriers.", "The groups are judged by their atoms' distances, and leave out bonds to metals.", "A label such as C1 counts that element's sites, in the structure's order.", "Our list of phases has no other structure of this formula, so none was compared.", "Without a U, the gap in r²SCAN+rVV10 of a compound with moments on an open d shell can be several times too narrow.", "r²SCAN+rVV10 can choose the wrong magnetic order, or give one to a crystal that really has none."], "structure": {"cell": {"a": 3.496, "b": 8.856, "c": 11.833, "beta": 95.26}, "sites": [["Ni", "2a", 0, 0, 0], ["C", "4g", 0.0283, 0.249, 0.1908], ["C", "4g", 0.0378, 0.4847, 0.6917], ["C", "4g", 0.0674, 0.3854, 0.131], ["O", "2e", 0, 0.02, 0.25], ["N", "4g", 0.0391, 0.1066, 0.157], ["H", "4g", 0.072, 0.3763, 0.6514], ["H", "4g", 0.1258, 0.3835, 0.043], ["Cl", "4g", 0.4848, 0.1646, 0.9375]], "relaxed_in": "r²SCAN+rVV10", "before_relaxation": {"source": "a measured one from the Crystallography Open Database", "space_group": "P2/c", "cell": {"a": 3.52, "b": 8.96, "c": 12.17, "beta": 93.05}, "sites": [["Ni", "2a", 0, 0, 0], ["C", "4g", 0.0125, 0.2472, 0.1923], ["C", "4g", 0.023, 0.4872, 0.6926], ["C", "4g", 0.037, 0.3851, 0.1318], ["O", "2e", 0, 0.0217, 0.25], ["N", "4g", 0.017, 0.107, 0.1581], ["H", "4g", 0.047, 0.381, 0.651], ["H", "4g", 0.065, 0.3872, 0.0437], ["Cl", "4g", 0.4888, 0.1634, 0.9405]]}}, "values": {"formation_energy_eV_per_atom": -0.143, "energy_above_hull_meV_per_atom": 385, "cohesive_energy_eV_per_atom": 4.87, "band_gap_eV": 1.43, "gap_is_direct": false, "least_direct_gap_eV": 1.74, "density_g_per_cm3": 2.27, "volume_Å3_per_atom": 11.4, "magnetic_order": "antiferromagnetic", "kind_of_order_is_decided_in_this_method": true, "net_moment_μB_per_formula_unit": 0.0, "covalent_groups_of_non_metals_per_formula_unit": {"C6H4N2O": 1}, "dimensions_of_bonding": 2, "is_polar": false, "nearest_neighbours_Å": {"C–H": 1.08, "C–N": 1.32, "O–N": 1.36, "Ni–N": 2.08, "Ni–Cl": 2.38}, "neighbours": {"Ni": "2 N at 2.08 Å (180° apart) and 4 Cl (2 at 2.38 and 2 at 2.40 Å) [NiN₂Cl₄ octahedron, angles 86 to 94°]", "C1": "1 N at 1.32 Å and 2 C at 1.41 and 1.43 Å", "C2 and C3": "1 H at 1.08 Å and 2 C at 1.36 to 1.43 Å (C–C–C 116 to 123°)", "O": "2 N at 1.36 Å (111° apart)", "N": "1 C at 1.32 Å, 1 O at 1.36 Å (C–N–O 107°) and 1 Ni at 2.08 Å", "H1 and H2": "1 C at 1.08 Å", "Cl": "2 Ni at 2.38 and 2.40 Å (94° apart)"}, "shortest_distances_of_other_pairs_Å": {"Ni–Ni": 3.5}, "lowest_mixture_of_other_formulas": [{"formula": "C", "share_of_atoms": 0.354}, {"formula": "NH4Cl", "space_group": "P-43m", "share_of_atoms": 0.25, "formation_energy_eV_per_atom": -0.706, "structure_is_from": "the Materials Project"}, {"formula": "Ni(NH3)2Cl2", "space_group": "C2", "share_of_atoms": 0.153, "formation_energy_eV_per_atom": -0.678, "structure_is_from": "the Materials Project"}, {"formula": "NiCO3", "space_group": "R-3c", "share_of_atoms": 0.104, "formation_energy_eV_per_atom": -1.456, "structure_is_from": "the Materials Project"}, {"formula": "NiCl2", "space_group": "R-3m", "share_of_atoms": 0.083, "formation_energy_eV_per_atom": -1.129, "structure_is_from": "the Materials Project"}, {"formula": "N2", "space_group": "P4_2/mnm", "share_of_atoms": 0.056, "formation_energy_eV_per_atom": -0.047, "structure_is_from": "the Materials Project"}], "energy_above_that_mixture_meV_per_atom": 385}, "measured": ["Measured at 293 K: a = 3.520 Å, b = 8.960 Å, c = 12.170 Å and β = 93.05° (Myatt et al., Chemical communications (Cambridge, England), 2024; COD 7133890). The relaxed volume is 4.8% smaller. In the measured cell, the relaxed fractional coordinates put every atom but H within 0.11 Å of its measured place, and every H within 0.22 Å. A measured place of H is often rough, above all where it was found with X-rays, which hardly see H and put it too near the atom that it is bonded to.", "Measured: volume 11.98 Å³/atom (293 K, diffraction)."], "notes_on_the_results": {"notes": ["DFT reaches this structure both by itself and after a learned potential has taken the relaxation's first steps. No distortion of lower symmetry was looked for, except any that an order of spins or orbitals brings, so the crystal may be unstable against one.", "Through its 4 Cl, Ni shares edges with 2 Ni. That count leaves out C, O and N.", "The strongest bonds, judged by their lengths, form layers, and the shortest contact between those is H–H at 2.34 Å. Between atoms other than H it is C–Cl at 3.63 Å.", "The formation energy is relative to ferromagnetic fcc Ni, graphite, O₂ molecules, N₂ molecules, H₂ molecules and Cl₂ molecules.", "The relaxed crystal is itself among the listed phases, and the Materials Project or the COD lists a sample in its space group.", "The band gap is indirect, from the zone-boundary point k = (0, 0.5, 0) to the zone-boundary point k = (0.5, 0, 0). The least direct gap lies at the zone-boundary point k = (0.5, 0, 0). Here k is in the reciprocal axes of the conventional cell."]}, "run_times": {"relaxation_and_ground_state": ["The learned potential PET-OMat, first guess at the structure, which DFT may not use (32 atoms): 16 s on 4 vCPUs (AMD EPYC).", "r²SCAN+rVV10 single point, 23 runs: from 7 s (32 atoms, 32 k-points, spin-polarised, light settings) to 49 s (128 atoms, 9 k-points, spin-polarised, light settings) on 16 vCPUs, summing to 5.8 min.", "r²SCAN+rVV10 relaxation, 5 runs (32 atoms, spin-polarised): from 14 s (36 k-points, 2 steps) to 52 s (120 k-points, 3 steps) on 16 vCPUs, summing to 3.0 min.", "r²SCAN+rVV10 single point with band energies, 2 runs (32 atoms, 120 k-points, spin-polarised): 34 s (bands at 36 k-points) and 60 s (bands at 99 k-points) on 16 vCPUs (AMD EPYC).", "Together these used 2.8 vCPU-hours."]}}